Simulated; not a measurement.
{"formula": "Mg2As2O7·2H2O", "space_group": "P2_1/c", "property": "band gap under pressure", "method": {"name": "r²SCAN, from cells of slightly less and more volume with the shape and atoms relaxed, at 0 K", "program": "dft", "known_error": "In our tests of r²SCAN on nine mostly stiff crystals without moments, the gap's dE/d ln V was on average 1.0 eV from the measured one and its dE/dP 7 meV per GPa, though a soft crystal's error per GPa can be many times that."}, "notes": ["The remaining notes are on the crystal's structure and ground state.", "The gap in r²SCAN is typically 20 to 30% too narrow, by our tests."], "structure": {"cell": {"a": 6.468, "b": 14.135, "c": 9.667, "beta": 127.91}, "sites": [["Mg", "4e", 0.1729, 0.1157, 0.4133], ["Mg", "4e", 0.3184, 0.7468, 0.8601], ["H", "4e", -0.0637, 0.4529, 0.291], ["H", "4e", 0.1332, 0.0268, 0.7517], ["H", "4e", 0.319, 0.1926, 0.8282], ["H", "4e", 0.4432, 0.6371, 0.6301], ["As", "4e", 0.1081, 0.1842, 0.0543], ["As", "4e", 0.3933, 0.5797, 0.1541], ["O", "4e", -0.0009, 0.0025, 0.2446], ["O", "4e", 0.0319, 0.2124, 0.1877], ["O", "4e", 0.1391, 0.6532, 0.6497], ["O", "4e", 0.1979, 0.6501, 0.1677], ["O", "4e", 0.2964, 0.0802, 0.1383], ["O", "4e", 0.3002, 0.032, 0.6235], ["O", "4e", 0.3097, 0.2328, 0.5734], ["O", "4e", 0.4552, 0.6266, 0.0233], ["O", "4e", 0.4806, 0.1619, 0.9233]], "relaxed_in": "r²SCAN", "starting_structure": "a measured one from the Crystallography Open Database"}, "values": {"gap_slope_with_pressure_meV_per_GPa": 45.7, "gap_slope_with_log_volume_eV": -2.67, "least_direct_gap_slope_with_log_volume_eV": -2.39, "hydrostatic_bulk_modulus_GPa": 58.5}, "ground_state": {"method": "r²SCAN", "program": "dft", "energy_above_hull_meV_per_atom": 0, "band_gap_eV": 4.57, "magnetic_order": "none"}, "notes_on_the_results": {"notes": ["With 2% less and more volume (steps of 0.02 in ln V), and the shape and atoms relaxed, the pressure changes by +1.24 and −1.10 GPa, which is a bulk modulus of 58.5 GPa. Each 1% of volume changes a by 0.20%, b by 0.49% and c by 0.22%, and the angles too.", "The r²SCAN gap changes by +53 meV when squeezed and by −54 meV when stretched, so dE/d ln V is −2.67 eV and dE/dP is 45.7 meV per GPa.", "The least direct gap changes by +48 meV when squeezed and by −47 meV when stretched, so its dE/d ln V is −2.39 eV and its dE/dP is 40.9 meV per GPa."]}, "run_times": {"this_property": ["r²SCAN relaxation in a fixed cell, 7 runs (68 atoms, 60 k-points): from 50 s (2 steps) to 4.3 min (8 steps) on 16 vCPUs (Intel Xeon), summing to 16 min.", "r²SCAN single point with band energies, 3 runs (68 atoms, 18 k-points): from 29 s (bands at 47 k-points) to 48 s (bands at 40 k-points) on 16 vCPUs (Intel Xeon), summing to 1.9 min.", "Together these used 4.8 vCPU-hours."]}}